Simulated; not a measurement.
{"formula": "Rb3HgCl5", "space_group": "I4/mcm", "property": "refractive index and optical absorption", "method": {"name": "r²SCAN+rVV10 by independent particles, moved to HSE06's gap, without excitons, local fields, phonons or spin–orbit coupling", "program": "dft", "known_error": "In our tests on 54 crystals with direct gaps over 1.2 eV, it missed the refractive index measured below the gap by 3% on average, while Abbe numbers were about a quarter too high, and absorption near the edge was often only half the measured."}, "notes": ["If p, d or f levels of Hg form a band edge, spin–orbit coupling mixes them, which can brighten a weak or forbidden transition, though not one that parity forbids.", "The onsets share the error of HSE06's gap. In our tests on 150 semiconductors to which it gave 1 to 4 eV, HSE06 missed the measured gap by 0.3 eV on average, and was up to about 1 eV too narrow in ionic ones.", "The remaining notes are on the crystal's structure and ground state.", "The gap of a halide in r²SCAN+rVV10 is typically 25 to 35% too narrow, by our tests."], "values": {"refractive_index_at_long_wavelengths": 1.69, "electronic_permittivity": 2.86, "refractive_index_at_589_nm": 1.72, "refractive_index_at_589_nm_by_polarisation": {"across c": 1.72, "along c": 1.74}, "birefringence_at_long_wavelengths": 0.019, "birefringence_at_589_nm": 0.021, "abbe_number": 31, "onset_of_direct_absorption_at_1_per_μm_eV": 4.0, "onset_above_band_gap_eV": 0.09, "onset_of_direct_absorption_at_10_per_μm_eV": 4.49, "direct_absorption_at_589_nm_per_μm": 0, "efficiency_of_an_ideal_solar_cell_0.5_μm_thick_by_direct_absorption_percent": 0.0}, "structure": {"cell": {"a": 8.563, "c": 15.047}, "sites": [["Rb", "4a", 0, 0, 0.25], ["Rb", "8h", 0.1526, 0.6526, 0], ["Hg", "4b", 0, 0.5, 0.25], ["Cl", "4c", 0, 0, 0], ["Cl", "16l", 0.1604, 0.6604, 0.3535]], "relaxed_in": "r²SCAN+rVV10", "starting_structure": "a calculated one from the Alexandria database"}, "ground_state": {"method": "r²SCAN+rVV10", "program": "dft", "energy_above_hull_meV_per_atom": 28, "magnetic_order": "none"}, "notes_on_the_results": {"notes": ["Every transition is moved up by 0.93 eV, which makes the least direct gap 3.97 eV, as in HSE06. The band gap in HSE06 is 3.91 eV, and without phonons nothing is absorbed between the two.", "The transition across r²SCAN+rVV10's least direct gap, at Γ, is weak: its Kane energy 2|p|²/m is 0.71 eV, as a mean over polarisations (1.1 across c and 0.00 along c). That is summed over the 3 transitions within about 0.03 eV of the lowest. The first transition at that point whose mean Kane energy is 1 eV or more lies 0.98 eV higher.", "The polarisations' onsets lie close together: their spread, from where one reaches 1 per μm to where all do, is 0.05 eV.", "Up to 11 eV, the mean ε₂, smoothed by 0.1 eV, has 6 peaks, of which the lowest in energy and the most prominent are 0.61 at 4.5 eV, 2.3 at 5.5 eV, 4.3 at 9.3 eV and 4.2 at 10.2 eV."]}, "run_times": {"this_property": ["HSE06 single point with band energies (18 atoms, 16 k-points, bands at 2 k-points): 19 s on 16 vCPUs (AMD EPYC).", "r²SCAN+rVV10 single point with independent-particle optics (18 atoms, 32 k-points, 179 bands, k·p interpolation between the k-points): 82 s on 4 vCPUs (Intel Xeon).", "r²SCAN+rVV10 single point with independent-particle optics (18 atoms, 32 k-points, 1 k-point for the optics, 40 empty bands): 62 s on 4 vCPUs (Intel Xeon).", "Together these used 15 vCPU-minutes."]}}